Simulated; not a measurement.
{"material": "amorphous SiO₂/largely crystalline HfO₂ with an oxide layer of 50% Bi and 50% Ca", "family": "dipole layers between amorphous silica and largely crystalline hafnia", "design": {"dopant": "Ca", "codopant": "Bi", "share": 50}, "added_cations_1e14_per_cm2": {"Bi": 3.63, "Ca": 3.63}, "method": "Learned potentials made this structure. NEP89 quenched the two films, and PET-MAD relaxed them, and then, with every mass set to 25 u, melted the middle of the stack at 5000 K, held it at 3200 K for 4.5 ps, cooled it to 1400 K in 9 ps and then to 100 K, and relaxed it. r²SCAN at 500 eV (PAW, Γ point, dipole correction) then relaxed it for up to 12 steps, towards 0.12 eV/Å. Atoms tagged 0 stayed where the potentials put them, and those tagged 2 moved as one body. The undoped stacks' and crystalline oxides' values were calculated beforehand in the DFT code, with the same PAW files. A threshold shift is the vacuum step of a blank, which is the same stack with a layer of HfO₂, less this stack's.", "check_against_measurements": "This method missed its check: for six elements, differences between mean shifts were 0.32 V off, where 0.25 was allowed and predicting no change gives 0.44. That supports a large change's direction, and not its size. The other quantities are unchecked. No measured shift was compared for Bi. No measured shift was compared for Ca.", "limits": "There is no silicon channel, gate metal or fixed charge, and the layer was put at the interface by hand. The potentials have no explicit long-range electrostatics. PET-MAD's energies favour large dipoles more than r²SCAN's do, so it probably exaggerates differences between layers. The slab's free faces can set its gap. The melt's height is fixed by an assumed volume for each oxide, which the added thickness mostly repeats.", "note": "This is one small glass. Its step scatters from glass to glass by 0.6 to 1.2 V, depending on the layer, so only the mean of many is a prediction. A state's shares are as the DFT code divides it among the atoms, and another division would give other shares.", "zero_of_the_shifts": "The blank only adds HfO₂ to HfO₂, which should shift nothing, yet its vacuum step lies 0.26 ± 0.05 V from that of the stack with no layer, for an unknown cause. So the zero of these shifts is unsure by about that much, and those from the blank were mostly more negative than the measured ones.", "threshold_shift_of_all_cells_V": {"mean": -0.897, "standard_error": 0.081, "cells": 127, "mean_from_the_stack_with_no_layer": -0.626}, "r2SCAN": {"vacuum_step_hafnia_less_silica_eV": -1.1, "slab_gap_eV": 3.027, "highest_filled_state_shares": {"Si": 0.03, "O": 0.95, "Hf": 0.0, "Ca": 0.03, "Bi": 0.0}, "lowest_empty_state_shares": {"Si": 0.02, "O": 0.45, "Hf": 0.02, "Ca": 0.01, "Bi": 0.5}, "threshold_shift_V": -0.921, "largest_force_left_eV_per_angstrom": 0.065, "dopants": {"Bi": {"effective_coordination_number": 3.59, "oxygen_bond_angstrom": 2.197, "share_of_its_oxygens_on_Si": 0.45, "share_of_its_oxygens_on_Hf": 0.55}, "Ca": {"effective_coordination_number": 4.21, "oxygen_bond_angstrom": 2.319, "share_of_its_oxygens_on_Si": 0.79, "share_of_its_oxygens_on_Hf": 0.29}}, "Si_O_Si_bridges": 41, "oxygens_on_one_Si": 14, "O_O_bonds": 0}, "structure_from_the_learned_potentials": {"cell_angstrom": [10.5, 10.5, 29.0], "elements": "Si O Si O Si O Si Si O O O Si O Si O O O Si O O O O Si O Si O O O O Si O O O O O O Si Si Si Si Si O O O O O Si O O O O O O O O O Si O O O Si Si O O O Si O Si O O Si Si O O Hf Hf O O Hf O Hf O O O O Hf Hf O Hf O Hf O O Hf O O O O O Hf O Hf O O O O Hf O O O O Hf O O Hf O O Hf Hf O O Hf O Hf Hf O Hf O O O Hf O O O Hf O O O O O O Hf Hf O Ca O O O O O O O Bi Ca O Ca Ca O Bi Bi Bi O", "tags": "010100001111110111111101100110010010111010000111100000100001010011010010121221122121122112221112211121211111221211112211122212121221221222121222111111111111111111", "positions_angstrom": [[3.743, 9.258, 7.198], [9.281, 4.011, 11.916], [0.996, 9.025, 6.356], [0.64, 2.327, 10.684], [5.669, 6.847, 7.364], [3.729, 0.395, 7.411], [1.188, 6.043, 6.037], [9.689, 3.949, 5.805], [2.043, 10.459, 14.475], [1.867, 0.186, 9.857], [6.641, 3.196, 11.943], [8.699, 1.345, 9.231], [1.368, 8.33, 10.508], [1.329, 7.514, 11.886], [6.398, 7.084, 8.789], [8.178, 6.632, 13.29], [5.98, 0.852, 16.47], [6.019, 6.725, 15.89], [0.305, 4.719, 9.863], [8.341, 1.05, 12.978], [5.52, 6.724, 14.385], [4.427, 0.983, 14.046], [3.985, 4.706, 6.158], [7.216, 5.062, 10.412], [2.686, 5.064, 12.673], [5.349, 4.508, 5.232], [6.988, 3.467, 7.066], [8.529, 2.827, 9.878], [0.293, 0.227, 12.138], [10.188, 5.199, 8.471], [9.614, 4.097, 7.432], [8.91, 9.062, 12.516], [8.946, 6.193, 8.755], [3.477, 3.138, 6.396], [2.58, 5.47, 14.219], [4.702, 2.614, 8.478], [2.869, 1.249, 13.813], [8.843, 7.52, 12.119], [0.253, 3.82, 11.194], [4.295, 1.884, 7.094], [7.897, 3.689, 11.081], [2.595, 9.152, 6.048], [4.532, 5.652, 7.408], [8.241, 4.316, 5.1], [0.747, 9.041, 7.967], [1.35, 4.187, 12.292], [1.365, 8.988, 14.743], [8.861, 0.256, 10.412], [10.326, 6.886, 11.912], [8.18, 1.117, 6.062], [0.695, 7.567, 5.689], [9.844, 1.242, 8.071], [0.072, 10.287, 5.868], [0.232, 5.026, 5.219], [2.652, 1.326, 12.138], [2.716, 5.594, 5.633], [6.854, 4.629, 5.914], [5.634, 1.477, 6.281], [7.288, 1.22, 8.472], [2.503, 6.431, 11.782], [9.772, 1.103, 6.42], [9.152, 0.094, 12.031], [5.046, 8.304, 6.861], [3.22, 8.6, 8.591], [7.873, 7.469, 10.826], [7.624, 6.436, 9.611], [6.85, 6.189, 6.424], [1.799, 9.17, 9.216], [0.929, 5.877, 7.648], [10.278, 2.436, 5.621], [1.365, 0.972, 11.192], [7.044, 1.832, 6.976], [10.138, 6.693, 18.123], [3.132, 3.085, 21.887], [5.711, 1.275, 18.439], [1.883, 6.576, 23.474], [5.987, 4.831, 23.898], [9.619, 8.393, 20.333], [2.929, 10.135, 19.715], [0.737, 4.827, 23.9], [1.884, 3.079, 23.474], [1.726, 1.319, 20.013], [8.382, 3.078, 21.888], [7.942, 1.164, 18.256], [6.438, 10.194, 19.553], [9.795, 8.327, 22.37], [7.134, 3.079, 23.474], [5.478, 8.097, 16.657], [2.994, 2.989, 19.731], [0.739, 8.327, 23.894], [4.546, 8.331, 22.369], [5.661, 10.08, 22.084], [2.292, 5.867, 17.788], [5.603, 4.657, 18.542], [4.341, 4.666, 20.225], [0.739, 1.329, 23.897], [8.381, 6.582, 21.887], [9.497, 1.323, 20.196], [10.332, 8.683, 15.34], [5.563, 8.473, 18.679], [3.18, 4.832, 23.846], [8.752, 6.662, 19.666], [0.409, 6.575, 22.084], [4.311, 10.086, 18.174], [1.913, 8.18, 19.344], [4.248, 8.444, 20.276], [8.432, 9.996, 19.691], [5.601, 5.302, 16.617], [0.412, 3.079, 22.083], [3.13, 10.078, 21.886], [4.855, 6.569, 18.784], [9.796, 4.827, 22.371], [0.56, 4.471, 16.158], [4.278, 1.299, 20.176], [0.365, 1.369, 18.405], [9.809, 9.847, 18.144], [8.431, 1.332, 23.845], [1.882, 10.077, 23.471], [0.843, 8.54, 17.69], [1.743, 10.347, 17.994], [7.509, 8.063, 18.956], [9.796, 1.33, 22.37], [5.988, 1.329, 23.899], [7.132, 6.58, 23.473], [8.42, 3.185, 19.718], [3.181, 8.329, 23.844], [3.049, 6.451, 19.688], [3.18, 1.331, 23.839], [4.371, 3.001, 18.118], [8.428, 4.83, 23.842], [4.546, 4.83, 22.37], [9.702, 4.844, 20.218], [8.431, 8.33, 23.846], [8.38, 10.081, 21.888], [0.593, 4.766, 18.373], [5.66, 3.08, 22.085], [3.131, 6.58, 21.887], [5.989, 8.332, 23.896], [2.253, 2.538, 14.564], [0.407, 10.078, 22.084], [7.474, 5.16, 19.105], [4.548, 1.329, 22.368], [7.134, 10.08, 23.475], [5.66, 6.581, 22.082], [4.62, 2.822, 10.595], [1.517, 8.286, 13.29], [7.668, 6.866, 16.118], [8.141, 2.502, 15.448], [9.728, 3.201, 18.246], [6.505, 2.912, 19.379], [1.825, 4.783, 20.006], [10.447, 1.325, 16.357], [8.219, 0.516, 16.266], [5.916, 5.763, 12.565], [2.179, 8.456, 16.051], [4.227, 9.9, 15.889], [6.52, 1.953, 13.912], [4.064, 4.412, 12.161], [10.261, 2.812, 14.92], [2.802, 4.336, 15.987], [9.396, 6.611, 15.122], [1.718, 2.979, 18.096]]}, "structure_after_r2SCAN": {"cell_angstrom": [10.5, 10.5, 29.0], "elements": "Si O Si O Si O Si Si O O O Si O Si O O O Si O O O O Si O Si O O O O Si O O O O O O Si Si Si Si Si O O O O O Si O O O O O O O O O Si O O O Si Si O O O Si O Si O O Si Si O O Hf Hf O O Hf O Hf O O O O Hf Hf O Hf O Hf O O Hf O O O O O Hf O Hf O O O O Hf O O O O Hf O O Hf O O Hf Hf O O Hf O Hf Hf O Hf O O O Hf O O O Hf O O O O O O Hf Hf O Ca O O O O O O O Bi Ca O Ca Ca O Bi Bi Bi O", "tags": "010100001111110111111101100110010010111010000111100000100001010011010010121221122121122112221112211121211111221211112211122212121221221222121222111111111111111111", "positions_angstrom": [[3.743, 9.258, 7.198], [9.347, 3.977, 11.903], [0.996, 9.025, 6.356], [0.702, 2.326, 10.644], [5.669, 6.847, 7.364], [3.729, 0.395, 7.411], [1.188, 6.043, 6.037], [9.689, 3.949, 5.805], [2.264, 10.372, 14.301], [1.898, 0.184, 9.795], [6.724, 3.195, 11.991], [8.706, 1.306, 9.23], [1.336, 8.321, 10.444], [1.397, 7.427, 11.758], [6.398, 7.084, 8.789], [8.336, 6.528, 13.263], [6.332, 0.786, 16.18], [6.301, 6.666, 15.685], [0.325, 4.711, 9.845], [8.403, 0.95, 12.954], [5.732, 6.744, 14.211], [4.626, 0.91, 13.845], [3.985, 4.706, 6.158], [7.264, 5.014, 10.384], [2.789, 5.036, 12.52], [5.349, 4.508, 5.232], [6.988, 3.467, 7.066], [8.558, 2.774, 9.896], [0.37, 0.23, 12.089], [10.188, 5.199, 8.471], [9.614, 4.097, 7.432], [9.058, 8.983, 12.469], [8.946, 6.193, 8.755], [3.477, 3.138, 6.396], [2.794, 5.507, 14.05], [4.702, 2.614, 8.478], [3.065, 1.181, 13.671], [8.928, 7.44, 12.086], [0.309, 3.807, 11.168], [4.295, 1.884, 7.094], [7.956, 3.658, 11.089], [2.595, 9.152, 6.048], [4.532, 5.652, 7.408], [8.241, 4.316, 5.1], [0.747, 9.041, 7.967], [1.413, 4.175, 12.262], [1.625, 8.891, 14.588], [8.894, 0.194, 10.383], [10.403, 6.795, 11.829], [8.18, 1.117, 6.062], [0.695, 7.567, 5.689], [9.844, 1.242, 8.071], [0.072, 10.287, 5.868], [0.232, 5.026, 5.219], [2.773, 1.29, 12.011], [2.716, 5.594, 5.633], [6.854, 4.629, 5.914], [5.634, 1.477, 6.281], [7.288, 1.22, 8.472], [2.562, 6.35, 11.561], [9.772, 1.103, 6.42], [9.234, 0.026, 11.995], [5.046, 8.304, 6.861], [3.22, 8.6, 8.591], [7.889, 7.423, 10.84], [7.624, 6.419, 9.61], [6.85, 6.189, 6.424], [1.805, 9.172, 9.192], [0.929, 5.877, 7.648], [10.278, 2.436, 5.621], [1.431, 0.971, 11.131], [7.044, 1.832, 6.976], [10.515, 6.591, 17.865], [3.563, 2.983, 21.622], [6.102, 1.186, 18.169], [2.314, 6.475, 23.208], [6.417, 4.729, 23.632], [10.042, 8.288, 20.058], [3.332, 10.04, 19.465], [1.168, 4.726, 23.635], [2.315, 2.977, 23.208], [2.148, 1.23, 19.77], [8.812, 2.976, 21.623], [8.307, 1.064, 18.017], [6.831, 10.106, 19.301], [10.226, 8.225, 22.104], [7.564, 2.978, 23.209], [5.788, 8.036, 16.454], [3.415, 2.895, 19.478], [1.17, 8.226, 23.629], [4.977, 8.229, 22.104], [6.091, 9.979, 21.819], [2.687, 5.779, 17.534], [6.009, 4.56, 18.282], [4.765, 4.566, 19.959], [1.169, 1.228, 23.631], [8.811, 6.48, 21.622], [9.919, 1.222, 19.929], [10.631, 8.584, 15.259], [5.959, 8.392, 18.447], [3.61, 4.731, 23.58], [9.137, 6.565, 19.419], [0.84, 6.474, 21.819], [4.703, 10.008, 17.929], [2.328, 8.078, 19.105], [4.655, 8.345, 20.021], [8.819, 9.898, 19.443], [5.894, 5.206, 16.345], [0.842, 2.978, 21.818], [3.561, 9.977, 21.621], [5.282, 6.469, 18.549], [10.227, 4.725, 22.105], [0.901, 4.417, 15.982], [4.699, 1.208, 19.913], [0.78, 1.277, 18.167], [10.181, 9.77, 17.892], [8.861, 1.231, 23.58], [2.313, 9.976, 23.206], [1.197, 8.441, 17.484], [2.129, 10.24, 17.757], [7.893, 7.966, 18.748], [10.227, 1.228, 22.105], [6.419, 1.227, 23.634], [7.563, 6.478, 23.207], [8.806, 3.078, 19.458], [3.611, 8.228, 23.579], [3.471, 6.36, 19.438], [3.611, 1.229, 23.574], [4.771, 2.914, 17.846], [8.858, 4.729, 23.577], [4.977, 4.729, 22.105], [10.111, 4.745, 19.951], [8.862, 8.228, 23.58], [8.811, 9.979, 21.623], [0.967, 4.66, 18.166], [6.09, 2.978, 21.82], [3.562, 6.478, 21.622], [6.42, 8.23, 23.631], [2.494, 2.48, 14.426], [0.838, 9.976, 21.819], [7.894, 5.04, 18.815], [4.979, 1.228, 22.103], [7.565, 9.978, 23.21], [6.09, 6.48, 21.817], [4.698, 2.652, 10.619], [1.688, 8.195, 13.136], [7.936, 6.783, 15.994], [8.487, 2.479, 15.356], [10.125, 3.091, 18.002], [6.895, 2.816, 19.128], [2.245, 4.696, 19.762], [10.802, 1.235, 16.122], [8.63, 0.446, 16.017], [6.015, 5.605, 12.482], [2.516, 8.345, 15.834], [4.539, 9.794, 15.652], [6.685, 1.928, 13.996], [4.138, 4.341, 12.007], [10.581, 2.794, 14.754], [3.149, 4.348, 15.792], [9.667, 6.511, 15.016], [2.115, 2.895, 17.86]]}, "run_times": ["melt and quench of 2 cells with the learned potential PET-MAD, 64 runs (162 atoms): 3,067 to 6,773 s each on 4 vCPUs (AMD EPYC, Intel Xeon).", "r²SCAN relaxation, 128 runs (162 atoms): 112 to 903 s each on 16 vCPUs (AMD EPYC, Intel Xeon).", "HSE06 single point, 4 runs (162 atoms): 463 to 796 s each on 16 vCPUs (AMD EPYC)."]}